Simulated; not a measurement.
{"fragment": "SiHCl2", "formula": "SiHCl2", "covered_by": "Cl*, 10 in the cell, or 9.0 a nm²", "face": "CoSi₂(111)", "about": "Part of a network of reactions for the thermal atomic layer deposition of CoSi2 on itself. The slab was cut from the crystal at rev-vdW-DF2's lattice (a = 5.349 Å), and is 10.7 Å thick, with its lowest 50% of atoms held and Si outermost. In rev-vdW-DF2 it had the lowest surface energy of 18 endings of 9 low-index faces that aren't polar, each in its smallest cell, at chemical potentials midway between those of the film's equilibria with its two neighbouring solids. In rev-vdW-DF2's tests of this slab with Cl, CO and an adatom, a finer k-mesh than the energies' moved an energy of adsorption by up to 0.02 eV (1.6%), a wider cell (where the site was the same) by 0.01 eV (1.2%), and more held layers by 0.09 eV (7.5%), where the percentages are of those energies' mean size.", "method": "Plane-wave PAW DFT in our DFT code. rev-vdW-DF2 made the structures and vibrations, from starts that learned potentials proposed, and r²SCAN+rVV10, optB88-vdW and RPBE are single points on those structures. optB88-vdW is close kin to rev-vdW-DF2, so their agreement shows little. RPBE has no dispersion, so it binds large fragments too weakly, to the slab and to each other. A star marks what is adsorbed. Energies are electronic, with no zero-point energy unless they say so. PET-MAD ran with D3 dispersion. The slab is Co36Si72, with its lowest 54 atoms held, in a cell of 1.12 nm² by 27.5 Å, with a dipole correction. Its k-mesh is 2×2 shifted for structures and 3×3 shifted for energies, which are extrapolated from a Gaussian smearing of 0.2 eV. Each energy had a search for lower electronic states. rev-vdW-DF2's also tested for a magnet, and the other methods have spin only where it found one. In a bond or a structure the slab's atoms are marked (s) and the layer's (l), and z is from the slab's highest atom under the layer alone. Atoms count as bonded within 1.22 times the sum of their covalent radii plus 0.1 Å, and hollows of different stacking aren't told apart. Wavenumbers are with the slab held still, so by the reduced mass the stretch of a bond to one of its atoms is too low, by up to about half where that atom is much the lighter. The layer is held still too, so the stretch of a heavy atom's bond to one of its light atoms can be several times too low. The layer's copies are spectators, and whatever the equation names is added to them. Every structure has that same count, which stay whole on the slab but are arranged anew, and its energy is taken against the layer alone, as its own search arranged it, which needn't be the lowest way. What is added can squeeze the spectators into the rest of a small cell, which can cost more than on a wide face at this coverage. Only a metal atom that is added, bare or in a complex, may bond to spectators, and not if one of its ligands is their like. Any other bond to one counts as another species, and so as another step. Whether such a layer would form, or last at a process's temperature, isn't tested here.", "the_layer_alone_in_rev-vdW-DF2": {"copies_by_their_bonds": {"Cl to 1 Si": 9, "Cl to 1 Co and 1 Si": 1}, "it_rebuilds_the_face": "It moves atoms of the slab by up to about 1.5 Å."}, "known_errors": ["Against 9 binding energies of H, O and small molecules on Ru, Rh and Ir, derived from measurements, the mean absolute error was 0.33 eV (29% of the mean size) in rev-vdW-DF2, 0.49 (43%) in r²SCAN+rVV10, 0.33 (29%) in optB88-vdW and 0.29 (25%) in RPBE. In rev-vdW-DF2, all of them were too strong. RPBE's error is mostly that of NH₃ and two alkanes, which it binds too weakly or not at all. In rev-vdW-DF2, 7 differences between them of over 0.2 eV (0.61 on average) were 25% off, and 100% had the right sign. So rev-vdW-DF2 missed our pass mark (0.2 eV and 25%, with differences under 50% off and 85% right in sign). Trends between faces are barely tested. No measured case had a halogen, a precursor or a large ligand, or was on Mo or a compound.", "That check is of clean faces. Among spectators only two values were checked, water's binding among O on Ru and CO's barrier to burning among O on Rh (with 0.44 of a layer, against the measured 0.5), and the mean absolute error was 0.18 eV (20% of the mean size) in rev-vdW-DF2, 0.33 (37%) in r²SCAN+rVV10, 0.18 (21%) in optB88-vdW and 0.27 (30%) in RPBE. These are too few for a pass.", "A lower arrangement may exist. A fragment that is no step's reactant has seldom had such a start.", "Of 161 random states and tops on covered faces, a search twice as long from another seed found one lower by over 0.1 eV for 29 (18%), by 1.12 eV at most, and only a higher one for 25. It found one for 1 of the 2 that had none.", "In 14 random cases with no spin in the narrower cells, VASP's r²SCAN+rVV10 gave the saddles' heights over their two ends within 0.008 eV of this program's on average (1.0% of their mean size), and 0.04 eV at worst."], "search": "The learned potential PET-MAD relaxed 121 starts, and then 64 changes to the lowest. Some were set aside, as it bonded to a spectator (19 starts); a spectator rose out of contact with the slab (18 starts). Another learned potential relaxed the lowest again. DFT relaxed 3 of the proposed structures.", "reaction": "2 HCl(g) + SiH4(g) → SiHCl2* + 2.5 H2(g)", "its_energy_eV": {"covered": {"rev-vdW-DF2": -0.88, "r²SCAN+rVV10": -1.3, "optB88-vdW": -0.75, "RPBE": 1.29, "range": "2.59 eV, 245% of their mean size (0.55 eV without RPBE)", "signs": "differ, but only by RPBE's"}, "clean": {"rev-vdW-DF2": -2.63, "r²SCAN+rVV10": -2.8, "optB88-vdW": -2.65, "RPBE": -1.74}}, "rise_from_the_clean_face_eV": {"rev-vdW-DF2": 1.76, "r²SCAN+rVV10": 1.51, "optB88-vdW": 1.9, "RPBE": 3.03, "range": "1.52 eV, 74% of their mean size (0.39 eV without RPBE)", "signs": "agree"}, "in_rev-vdW-DF2": {"bonded": "Si to 1 Co", "bonded_on_the_clean_face": "Si to 1 Co and 2 Si", "bonds_to_the_slab_Å": {"Si2–Co(s)": [2.35]}, "own_bonds_Å": {"Cl1–Si2": 2.1, "Si2–H3": 1.49, "Si2–Cl4": 2.1}, "bader_charge_e": -0.06, "bader_charges_e": {"Cl1": -0.72, "Si2": 2.01, "H3": -0.62, "Cl4": -0.72}, "work_function_eV": {"the_layer_alone": 5.88, "with_it": 5.61}, "wavenumbers_cm-1": "92 98 115 125 139 223 259 467 478 758 793 2121", "to_the_nearest_spectators_Å": ["Si2–Cl(l) 3.28", "H3–Cl(l) 3.30", "Cl1–Cl(l) 3.31"], "structure_Å": "Cl1 0.00 0.00 2.54; Si2 -0.54 1.73 1.48; H3 -1.91 2.04 1.99; Cl4 0.67 3.09 2.55; Co(s) -0.44 1.68 -0.86; Cl(l) -1.43 4.85 1.03; Cl(l) -4.33 4.25 1.60; Cl(l) -0.78 -3.06 1.55"}, "run_times": ["a search for a fragment's layers with the learned potential PET-MAD (126 atoms): 2,509 s on 16 vCPUs (AMD EPYC).", "anneals by molecular dynamics, and relaxations with a learned potential, and not DFT (118 atoms): 99 s on one shared H100.", "relaxations with a learned potential, and not DFT, 2 runs (118 to 122 atoms): 2 s each on one shared H100.", "rev-vdW-DF2 relaxation of a slab in our DFT code, 8 runs (118 to 122 atoms): 76 to 265 s each on 16 vCPUs (AMD EPYC, Intel Xeon).", "rev-vdW-DF2 single point on a slab in our DFT code, with a search for lower electronic states, 3 runs (118 to 122 atoms): 29 to 479 s each on 16 vCPUs (AMD EPYC).", "a search for a fragment's poses with the learned potential PET-MAD (112 atoms): 625 s on 16 vCPUs (AMD EPYC).", "a search for a fragment's poses among spectators with the learned potential PET-MAD (122 atoms): 916 s on 16 vCPUs (Intel Xeon).", "r²SCAN+rVV10 single point on a slab in our DFT code, with a search for lower electronic states, 2 runs (118 to 122 atoms): 257 to 361 s each on 16 vCPUs (AMD EPYC, Intel Xeon).", "optB88-vdW single point on a slab in our DFT code, with a search for lower electronic states, 2 runs (118 to 122 atoms): 68 to 79 s each on 16 vCPUs (AMD EPYC).", "RPBE single point on a slab in our DFT code, with a search for lower electronic states, 2 runs (118 to 122 atoms): 55 to 58 s each on 16 vCPUs (AMD EPYC, Intel Xeon).", "rev-vdW-DF2 force constants of an adsorbate by finite differences in our DFT code (122 atoms): 413 s on 16 vCPUs (AMD EPYC)."]}